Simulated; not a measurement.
{"formula": "InTiS2", "space_group": "P3m1", "property": "electric field gradients and quadrupole couplings", "method": {"name": "r²SCAN+rVV10", "program": "dft", "known_error": "In our tests on 74 crystals, 83 quadrupole couplings of various elements lay typically 10% from the measured ones, and within 25% four times in five, though small ones can be far off."}, "notes": ["The gradients are for atoms at rest. Vzz is the tensor's principal value of largest size. A coupling is the size of eQVzz/h, for the isotope's tabulated quadrupole moment Q (Stone, IAEA, INDC(NDS)-0833, 2021). A site's number counts its element's sites in the structure's order.", "Spin–orbit coupling is left out, which can move the gradients at and beside In. In our tests it moved some heavy elements' by next to nothing, and Bi's in Bi₂Se₃ by over half."], "caution": "Some of these results are doubtful; see the notes after them.", "values": {"sites": {"In": {"Vzz_1e21_V_per_m2": 9.56, "asymmetry": 0.0, "Vzz_axis": "along c (towards a neighbouring S)", "isotope": "115In", "quadrupole_coupling_size_MHz": 178, "highest_NQR_line_MHz": 29.7}, "Ti": {"Vzz_1e21_V_per_m2": -2.1, "asymmetry": 0.0, "isotope": "49Ti", "quadrupole_coupling_size_MHz": 12.6, "highest_NQR_line_MHz": 2.69}, "S1": {"Vzz_1e21_V_per_m2": 2.26, "asymmetry": 0.0, "isotope": "33S", "quadrupole_coupling_size_MHz": 3.79, "highest_NQR_line_MHz": 1.89}, "S2": {"Vzz_1e21_V_per_m2": 0.89, "asymmetry": 0.0, "isotope": "33S", "quadrupole_coupling_size_MHz": 1.49, "highest_NQR_line_MHz": 0.745}}}, "structure": {"cell": {"a": 3.371, "c": 8.443}, "sites": [["In", "1a", 0, 0, 0], ["Ti", "1b", "1/3", "2/3", 0.498], ["S", "1a", 0, 0, 0.6689], ["S", "1c", "2/3", "1/3", 0.3277]], "relaxed_in": "r²SCAN+rVV10", "starting_structure": "a calculated one from the Alexandria database"}, "ground_state": {"method": "r²SCAN+rVV10", "program": "dft", "energy_above_hull_meV_per_atom": 35, "magnetic_order": "none"}, "notes_on_the_results": {"notes": ["By Löwdin's projections, In's p orbital along the axis of Vzz holds 0.36 electrons, and the two across it 0.55 each on average. These counts move charge from anions to cations, so they compare only between sites with like neighbours, and to about 0.03 electron. In our tests an imbalance of under 0.2 electron followed the gradient poorly.", "At Ti, S1 and S2, a coarser mesh of k-points may change the gradient by up to a quarter, or by 0.04 × 10²¹ V/m² where it is small.", "The remaining notes are on the crystal's structure and ground state.", "Another structure of this formula, one from Alexandria in space group R-3m, lies 14 meV per atom below the crystal."]}, "run_times": {"this_property": ["r²SCAN+rVV10 single point with electric field gradients, 2 runs (4 atoms): 6 s (4,608 k-points) and 41 s (11,979 k-points) on 16 vCPUs.", "r²SCAN+rVV10 single point (4 atoms, 3,087 k-points): 16 s on 4 vCPUs (AMD EPYC).", "Together these used 14 vCPU-minutes."]}}